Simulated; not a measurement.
{"fragment": "SiCl3", "formula": "SiCl3", "face": "NiSi₂(111)", "about": "Part of a network of reactions for the thermal atomic layer deposition of NiSi2 on itself. The slab was cut from the crystal at rev-vdW-DF2's lattice (a = 5.437 Å), and is 10.9 Å thick, with its lowest 50% of atoms held and Si outermost. In rev-vdW-DF2 it had the lowest surface energy of 18 endings of 9 low-index faces that aren't polar, each in its smallest cell, at chemical potentials midway between those of the film's equilibria with its two neighbouring solids. In rev-vdW-DF2's tests of this slab with Cl, CO and an adatom, a finer k-mesh than the energies' moved an energy of adsorption by up to 0.02 eV (2.5%), a wider cell (where the site was the same) by 0.009 eV (1.1%), and more held layers by 0.01 eV (1.2%), where the percentages are of those energies' mean size.", "method": "Plane-wave PAW DFT. rev-vdW-DF2 made the structures and vibrations, from starts that learned potentials proposed, and r²SCAN+rVV10, optB88-vdW and RPBE are single points on those structures. optB88-vdW is close kin to rev-vdW-DF2, so their agreement shows little, and RPBE has no dispersion, so it binds large fragments too weakly. A star marks what is adsorbed. Each fragment is alone in its cell on a clean face, where a film that grows is crowded and rough. Energies are electronic, with no zero-point energy unless they say so. The slab is Ni36Si72, with its lowest 54 atoms held, in a cell of 1.15 nm² by 27.5 Å, with a dipole correction. Its k-mesh is 2×2 shifted for structures and 3×3 shifted for energies, which are extrapolated from a Gaussian smearing of 0.2 eV. Each energy had a search for lower electronic states. rev-vdW-DF2's also tested for a magnet, and the other methods have spin only where it found one. Free molecules and solids were relaxed in rev-vdW-DF2 too, in cells and meshes of their own, and each method has one cutoff for them and the slab. Atoms count as bonded within 1.22 times the sum of their covalent radii plus 0.1 Å, and hollows of different stacking aren't told apart. Wavenumbers are with the slab held still, so by the reduced mass the stretch of a bond to one of its atoms is too low, by up to about half where that atom is much the lighter.", "search": "The learned potential PET-MAD relaxed 112 starts, which were made by docking it at random sites. It then tried 64 changes to the lowest. Another learned potential relaxed 144 more starts. DFT relaxed 2 of the proposed structures.", "known_errors": ["Against 9 binding energies of H, O and small molecules on Ru, Rh and Ir, derived from measurements, the mean absolute error was 0.33 eV (29% of the mean size) in rev-vdW-DF2, 0.49 (43%) in r²SCAN+rVV10, 0.33 (29%) in optB88-vdW and 0.29 (25%) in RPBE. In rev-vdW-DF2, all of them were too strong. RPBE's error is mostly that of NH₃ and two alkanes, which it binds too weakly or not at all. In rev-vdW-DF2, 7 differences between them of over 0.2 eV (0.61 on average) were 25% off, and 100% had the right sign. So rev-vdW-DF2 missed our pass mark (0.2 eV and 25%, with differences under 50% off and 85% right in sign). Trends between faces are barely tested. No measured case had a halogen, a precursor or a large ligand, or was on Mo or a compound.", "A random 75 early fragments were searched again, about three times as hard and from another seed. In rev-vdW-DF2 that found a state over 0.1 eV lower (3% of a mean formation energy) in 6 of them, by at most 0.8 eV. The larger ones among them had had about 50 to 65 starts on PET-MAD, where later ones have 112."], "first_starts_that_became_something_else_on_PET-MAD": {"SiCl2* + Cl*": 10, "SiCl* + 2 Cl*": 3}, "formation_energy_eV": {"reaction": "3 HCl(g) + SiH4(g) → SiCl3* + 3.5 H2(g)", "rev-vdW-DF2": -3.32, "r²SCAN+rVV10": -3.5, "optB88-vdW": -3.48, "RPBE": -2.31, "range": "1.19 eV, 38% of their mean size (0.18 eV without RPBE)", "signs": "agree"}, "in_rev-vdW-DF2": {"bonded": "Si to 1 Si", "bonds_to_the_slab_Å": {"Si2–Si(s)": [2.34]}, "own_bonds_Å": {"Cl1–Si2": 2.07, "Si2–Cl3": 2.07, "Si2–Cl4": 2.07}, "bader_charge_e": -0.26, "bader_charges_e": {"Cl1": -0.73, "Si2": 1.93, "Cl3": -0.73, "Cl4": -0.73}, "work_function_eV": {"clean": 4.74, "with_it": 5.04}, "largest_move_of_a_slab_atom_Å": 0.04, "wavenumbers_cm-1": "27 30 31 97 97 108 171 172 279 480 534 535", "structure_Å": "Cl1 0.00 0.00 3.07; Si2 -1.66 0.98 2.32; Cl3 -1.65 2.90 3.07; Cl4 -3.34 0.02 3.07; Si(s) -1.65 0.97 -0.02"}, "run_times": ["a search for a fragment's poses with the learned potential PET-MAD (112 atoms): 646 s on 16 vCPUs (AMD EPYC).", "relaxations with a learned potential, and not DFT (112 atoms): 13 s on one shared H100.", "rev-vdW-DF2 relaxation of a slab, 3 runs (108 to 112 atoms): 33 to 123 s each on 16 vCPUs (AMD EPYC, Intel Xeon).", "rev-vdW-DF2 single point on a slab, with a search for lower electronic states, 3 runs (108 to 112 atoms): 26 to 449 s each on 16 vCPUs (AMD EPYC).", "r²SCAN+rVV10 single point on a slab, with a search for lower electronic states, 2 runs (108 to 112 atoms): 128 to 156 s each on 16 vCPUs (AMD EPYC).", "optB88-vdW single point on a slab, with a search for lower electronic states, 2 runs (108 to 112 atoms): 47 to 133 s each on 16 vCPUs (AMD EPYC, Intel Xeon).", "RPBE single point on a slab, with a search for lower electronic states, 2 runs (108 to 112 atoms): 45 to 61 s each on 16 vCPUs (AMD EPYC).", "rev-vdW-DF2 force constants of an adsorbate by finite differences in the DFT code (112 atoms): 496 s on 16 vCPUs (AMD EPYC)."]}